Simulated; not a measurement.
{"formula": "TiNbRhIr", "space_group": "I-4m2", "property": "plasma frequency and Fermi velocity", "method": {"name": "r²SCAN", "program": "The DFT code and BoltzTraP2 26.3.1", "known_error": "In our tests on 28 metals, its plasma frequencies missed the measured ones by 13% in the median and were mostly too high, most of all in the magnets Fe and FeSn, at 1.7 and 2.6 times the measured."}, "notes": ["BoltzTraP2 interpolated the bands from 2601 irreducible k-points. The sums over the Fermi surface are at 300 K, without spin–orbit coupling. The plasma frequency is Drude's, unscreened. All electrons are taken to have one mean free path λ, which isn't calculated. Correlations that make electrons heavier are left out.", "These are the figures of the magnetic order that is given, and can change much with that order."], "caution": "The crystal's structure or ground state is in some doubt; see the notes after the results.", "structure": {"cell": {"a": 4.094, "c": 7.33}, "sites": [["Ti", "2a", 0, 0, 0], ["Nb", "2b", 0, 0, 0.5], ["Rh", "2c", 0, 0.5, 0.25], ["Ir", "2d", 0, 0.5, 0.75]], "relaxed_in": "r²SCAN", "starting_structure": "a calculated one from the Alexandria database"}, "values": {"plasma_frequency_eV": 5.32, "rms_fermi_velocity_1e5_m_per_s": 4.25, "resistivity_times_mean_free_path_1e-16_ohm_m2": 8.0, "lowest_plasma_frequency_eV": 4.97, "highest_plasma_frequency_eV": 5.49, "resistivity_times_mean_free_path_along_best_axis_1e-16_ohm_m2": 7.54, "resistivity_times_mean_free_path_along_worst_axis_1e-16_ohm_m2": 9.12}, "ground_state": {"method": "r²SCAN", "program": "dft", "energy_above_hull_meV_per_atom": 93, "magnetic_order": "antiferromagnetic", "kind_of_order_is_decided_in_this_method": false}, "notes_on_the_results": {"notes": ["The plasma frequency is 5.49 eV in the ab plane and 4.97 along c, with a root mean square of 5.32. On their own k-mesh, these sums have 0.92 states per eV and atom at the Fermi level.", "The resistivity times λ is 7.54 × 10⁻¹⁶ Ω m² in the ab plane and 9.12 along c, with a harmonic mean of 8.00.", "The remaining notes are on the crystal's structure and ground state.", "The magnetic order is undecided, since the lowest states are too close to rank with confidence. DFT often gives a metal weak moments that the real one lacks, so this one's may not be real."]}, "run_times": {"this_property": ["r²SCAN single point with band energies, 14 runs (8 atoms, 1,728 k-points, spin-polarised): from 26 s (bands at 72 k-points) to 1.7 min (bands at 320 k-points) on 16 vCPUs, summing to 10 min.", "BoltzTraP2, band interpolation and Boltzmann transport, 5 runs (8 atoms, 20 bands): from 8 s (72 irreducible k-points) to 66 s (2,601 irreducible k-points) on 4 vCPUs (Intel Xeon), summing to 2.0 min.", "Together these used 2.8 vCPU-hours."]}}